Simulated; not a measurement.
{"formula": "MnPt9Ga2", "space_group": "P4/mmm", "property": "electric field gradients and quadrupole couplings", "method": {"name": "r²SCAN", "program": "dft", "known_error": "These runs use the DFT code's usual PAW data, as the ground state did."}, "notes": ["The gradients are for atoms at rest. Vzz is the tensor's principal value of largest size. A coupling is the size of eQVzz/h, for the isotope's tabulated quadrupole moment Q (Stone, IAEA, INDC(NDS)-0833, 2021). A site's number counts its element's sites in the structure's order.", "Spin–orbit coupling is left out, which can move the gradients at and beside Pt. In our tests it moved some heavy elements' by next to nothing, and Bi's in Bi₂Se₃ by over half.", "The gradients are those of the magnetic state, whose order, uneven filling of the orbitals or slight distortion can give a site a gradient or an asymmetry that the structure's symmetry forbids. Where it makes a site's atoms differ, the largest is given. An NQR line leaves out the hyperfine field of that order, which would split it.", "The remaining notes are on the crystal's structure and ground state.", "r²SCAN can give a metal moments that are too large, or that the real one lacks, and can choose the wrong order."], "caution": "Some of these results are doubtful; see the notes after them.", "structure": {"cell": {"a": 3.911, "c": 11.728}, "sites": [["Mn", "1a", 0, 0, 0], ["Pt", "1c", 0.5, 0.5, 0], ["Pt", "2e", 0, 0.5, 0.5], ["Pt", "2h", 0.5, 0.5, 0.3341], ["Pt", "4i", 0, 0.5, 0.1672], ["Ga", "2g", 0, 0, 0.3331]], "relaxed_in": "r²SCAN", "starting_structure": "a calculated one from the Alexandria database"}, "values": {"sites": {"Mn": {"Vzz_1e21_V_per_m2": null}, "Pt1": {"Vzz_1e21_V_per_m2": -5.81, "asymmetry": 0.0, "Vzz_axis": "along c"}, "Pt2": {"Vzz_1e21_V_per_m2": -14.1, "asymmetry": 0.1, "Vzz_axis": "at right angles to c"}, "Pt3": {"Vzz_1e21_V_per_m2": -11.9, "asymmetry": 0.0, "Vzz_axis": "along c"}, "Pt4": {"Vzz_1e21_V_per_m2": -8.4, "asymmetry": 0.04, "Vzz_axis": "at right angles to c"}, "Ga": {"Vzz_1e21_V_per_m2": -0.06, "asymmetry": 0.0, "isotope": "69Ga", "quadrupole_coupling_size_MHz": 0.234, "highest_NQR_line_MHz": 0.117}}}, "ground_state": {"method": "r²SCAN", "program": "dft", "energy_above_hull_meV_per_atom": 23, "magnetic_order": "ferromagnetic"}, "notes_on_the_results": {"notes": ["In 10²¹ V/m², Vzz comes out as −0.13 (asymmetry 0.00) at Mn. That isn't given as a value, since it changes much with the k-points.", "By Löwdin's projections in the DFT code, Pt2's d orbitals hold 8.95 electrons, and dxy + dx²−y² − (dxz + dyz)/2 − dz² is +0.05, with z along the axis of Vzz; Pt3's d orbitals hold 8.96 electrons, and dxy + dx²−y² − (dxz + dyz)/2 − dz² is +0.05, with z along the axis of Vzz; Pt4's d orbitals hold 8.98 electrons, and dxy + dx²−y² − (dxz + dyz)/2 − dz² is +0.07, with z along the axis of Vzz. These counts move charge from anions to cations, so they compare only between sites with like neighbours, and to about 0.03 electron. A positive imbalance makes Vzz more positive, but uneven p orbitals, which aren't counted, often outweigh it.", "The gradient at Pt1, Pt2, Pt3 and Pt4 is what is left of large parts that cancel.", "At Ga, a coarser mesh of k-points may change the gradient by up to a quarter, or by 0.04 × 10²¹ V/m² where it is small.", "We haven't compared a gradient at Pt1, Pt2, Pt3 and Pt4 with measurement, so the known error doesn't cover it."]}, "run_times": {"this_property": ["r²SCAN single point with electric field gradients (12 atoms, 1,024 k-points, spin-polarised): 35 s on 16 vCPUs (Intel Xeon).", "r²SCAN single point with electric field gradients on a coarser k-mesh as a check (12 atoms, 486 k-points, spin-polarised): 89 s on 4 vCPUs (Intel Xeon).", "r²SCAN single point (12 atoms, 648 k-points, spin-polarised): 40 s on 16 vCPUs (AMD EPYC).", "Together these used 26 vCPU-minutes."]}}